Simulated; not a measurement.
{"formula": "Eu3Pd2", "space_group": "R-3", "property": "electric field gradients and quadrupole couplings", "method": {"name": "r²SCAN", "program": "our DFT code", "known_error": "In our tests on 74 crystals, none a known magnet or with a U, 83 quadrupole couplings lay typically 10% from the measured ones, but small ones can be far off, and in four salts with nearly degenerate d orbitals Fe's Mössbauer splittings were mostly 1.6 to 3 times too large."}, "notes": ["The gradients are for atoms at rest. Vzz is the tensor's principal value of largest size. A coupling is the size of eQVzz/h, for the isotope's tabulated quadrupole moment Q (Stone, IAEA, INDC(NDS)-0833, 2021). A site's number counts its element's sites in the structure's order.", "Spin–orbit coupling is left out, which can move the gradients at and beside Eu. In our tests it moved some heavy elements' by next to nothing, and Bi's in Bi₂Se₃ by over half.", "The gradient at Pd is what is left of large parts that cancel. In our repeats of gradients over 0.3 × 10²¹ V/m² that passed our other checks, our DFT code's and VASP's sizes differed by over a quarter at 3 of 36 sites of Pd and 12 of 55 of Pt.", "We haven't compared a gradient at Eu with measurement, so the known error doesn't cover it.", "The gradients are those of the magnetic state, whose order, uneven filling of the orbitals or slight distortion can give a site a gradient or an asymmetry that the structure's symmetry forbids. Where it makes a site's atoms differ, the largest is given. An NQR line leaves out the hyperfine field of that order, which would split it.", "The remaining notes are on the crystal's structure and ground state.", "r²SCAN puts Eu's filled 4f levels too high, which narrows the gap of a compound of divalent Eu or closes it, and its volume can be 5% too small.", "r²SCAN can choose the wrong magnetic order in a metal."], "caution": "Some of these results are doubtful; see the notes after them.", "structure": {"cell": {"a": 9.116, "c": 17.274}, "sites": [["Eu", "3a", 0, 0, 0], ["Eu", "6c", 0, 0, 0.2037], ["Eu", "18f", 0.0126, 0.2573, 0.5937], ["Pd", "18f", 0.0227, 0.6082, 0.5657]], "relaxed_in": "r²SCAN", "starting_structure": "a measured one from the Crystallography Open Database"}, "values": {"sites": {"Eu1": {"Vzz_1e21_V_per_m2": 5.21, "asymmetry": 0.0, "Vzz_axis": "along c", "isotope": "151Eu", "quadrupole_coupling_size_MHz": 114, "highest_NQR_line_MHz": 34.1}, "Eu2": {"Vzz_1e21_V_per_m2": 7.51, "asymmetry": 0.0, "Vzz_axis": "along c", "isotope": "151Eu", "quadrupole_coupling_size_MHz": 164, "highest_NQR_line_MHz": 49.2}, "Eu3": {"Vzz_1e21_V_per_m2": 5.51, "asymmetry": 0.83, "Vzz_axis": "at 74° to its shortest bond (to Pd)", "isotope": "151Eu", "quadrupole_coupling_size_MHz": 120, "highest_NQR_line_MHz": 32.7}, "Pd": {"Vzz_1e21_V_per_m2": -6.83, "asymmetry": 0.44, "isotope": "105Pd", "quadrupole_coupling_size_MHz": 109, "highest_NQR_line_MHz": 31.6}}}, "ground_state": {"method": "r²SCAN", "program": "our DFT code", "energy_above_hull_meV_per_atom": 0, "magnetic_order": "ferromagnetic"}, "notes_on_the_results": {"notes": ["At Pd, a coarser mesh of k-points may change the gradient by up to a quarter, or by 0.04 × 10²¹ V/m² where it is small.", "Where the asymmetry is near 1, Vzz's sign and axis say little.", "The remaining notes are on the crystal's structure and ground state.", "Learned potentials relaxed some other structures of this formula and put them higher, and DFT didn't calculate them, so one may still be lower."]}, "run_times": {"this_property": ["Our DFT code, r²SCAN single point with electric field gradients, 2 runs (15 atoms, spin-polarised): 2.5 min (324 k-points) and 3.3 min (484 k-points) on 16 vCPUs (AMD EPYC)."]}}